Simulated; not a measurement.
{"formula": "Ba2AgIn2", "space_group": "C2/m", "property": "relaxed structure and formation energy", "method": {"name": "r²SCAN", "program": "dft", "known_error": "On alloys and other crystals with few anions or none in our tests, it missed measured formation enthalpies by 0.05 eV per atom and volumes by 1.5% on average. Its competing phases and elements may have used any of our builds. Put on one zero, their energies agreed within 0.13 meV per atom in nine of ten, but about one magnetic run in fifty ended in another state."}, "notes": ["A learned potential took the relaxation's first steps, and DFT finished it. No distortion of lower symmetry was looked for, except any that an order of spins or orbitals brings, so the crystal may be unstable against one.", "The hull is built from a list of measured and predicted phases of these elements, in the same method. Most of those were relaxed by a learned potential and then loosely by DFT, which in a few left the potential's cell as it was.", "In our tests the cohesive energies of 22 transition metals missed by 0.4 eV per atom on average, and a compound carries its elements' errors in proportion.", "The states at the Fermi level are averaged over about 0.1 eV.", "A label such as Ba1 counts that element's sites, in the structure's order.", "The formation energy is relative to bcc Ba, fcc Ag and tetragonal In.", "Our list of phases has no other structure of this formula, so none was compared."], "values": {"formation_energy_eV_per_atom": -0.466, "energy_above_hull_meV_per_atom": 49, "cohesive_energy_eV_per_atom": 2.81, "band_gap_eV": 0.0, "states_at_fermi_level_per_eV_per_atom": 0.55, "unenhanced_sommerfeld_coefficient_mJ_per_K2_per_mol_of_atoms": 1.3, "density_g_per_cm3": 6.2, "volume_Å3_per_atom": 32.79, "magnetic_order": "none", "dimensions_of_bonding": 3, "is_polar": false, "nearest_neighbours_Å": {"Ag–In": 2.87, "Ba–Ag": 3.21}, "neighbours": {"Ba1": "4 Ag (1 at 3.21, 2 at 3.88 and 1 at 4.04 Å), 7 In at 3.56 to 3.92 Å and 2 Ba at 4.16 and 4.18 Å", "Ba2": "3 Ag (1 at 3.31 and 2 at 3.68 Å), 5 In (2 at 3.59, 2 at 3.63 and 1 at 3.67 Å) and 4 Ba (2 at 3.63, 1 at 3.96 and 1 at 4.18 Å)", "Ag": "3 In (1 at 2.87 and 2 at 3.04 Å) and 7 Ba at 3.21 to 4.04 Å", "In1": "2 Ag at 3.04 Å, 2 In at 3.07 and 3.42 Å and 6 Ba at 3.67 to 3.92 Å", "In2": "1 Ag at 2.87 Å, 2 In at 2.88 and 3.07 Å and 6 Ba (2 at 3.56, 2 at 3.59 and 2 at 3.63 Å)"}, "lowest_mixture_of_other_formulas": [{"formula": "BaIn", "space_group": "Cmcm", "share_of_atoms": 0.4, "formation_energy_eV_per_atom": -0.579, "structure_is_from": "the Materials Project"}, {"formula": "BaAg2", "space_group": "P6/mmm", "share_of_atoms": 0.3, "formation_energy_eV_per_atom": -0.291, "structure_is_from": "the Materials Project"}, {"formula": "BaIn2", "space_group": "Imma", "share_of_atoms": 0.3, "formation_energy_eV_per_atom": -0.655, "structure_is_from": "the Materials Project"}], "energy_above_that_mixture_meV_per_atom": 49}, "structure": {"cell": {"a": 12.839, "b": 5.315, "c": 10.277, "beta": 110.73}, "sites": [["Ba", "4i", 0.113, 0, 0.3963], ["Ba", "4i", 0.1578, 0, 0.0131], ["Ag", "4i", 0.2231, 0, 0.7293], ["In", "4i", 0.3988, 0, 0.3385], ["In", "4i", 0.4619, 0, 0.8504]], "relaxed_in": "r²SCAN", "before_relaxation": {"source": "a calculated one from the Alexandria database", "space_group": "C2/m", "cell": {"a": 12.993, "b": 5.314, "c": 10.491, "beta": 111.44}, "sites": [["Ba", "4i", 0.1113, 0, 0.3946], ["Ba", "4i", 0.1572, 0, 0.0191], ["Ag", "4i", 0.2243, 0, 0.7305], ["In", "4i", 0.3972, 0, 0.3418], ["In", "4i", 0.4657, 0, 0.8501]]}}, "notes_on_the_results": {"notes": ["The BaAg₂ in the mixture lies 7 meV per atom below a measured form, which is in space group Imma (COD 2009180).", "No lower state came from starting with parallel or opposed spins."]}, "run_times": {"relaxation_and_ground_state": ["The learned potential PET-MAD, first guess at the structure, which DFT may not use (10 atoms): 12 s on 4 vCPUs (AMD EPYC).", "r²SCAN single point, 3 runs (10 atoms): from 12 s (98 k-points, light settings) to 22 s (30 k-points, spin-polarised) on 4 vCPUs (AMD EPYC), summing to 52 s.", "r²SCAN single point, 8 runs: from 9 s (10 atoms, 98 k-points, spin-polarised, light settings) to 20 s (20 atoms, 60 k-points, spin-polarised, light settings) on 16 vCPUs (AMD EPYC), summing to 1.9 min.", "r²SCAN relaxation (10 atoms, 120 k-points, 6 steps): 11 s on 16 vCPUs (AMD EPYC).", "r²SCAN single point with band energies (10 atoms, 144 k-points, bands at 229 k-points): 24 s on 16 vCPUs (AMD EPYC).", "Together these used 43 vCPU-minutes."]}}